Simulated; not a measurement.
{"formula": "Sc2CO", "space_group": "C2/c", "property": "electric field gradients and quadrupole couplings", "method": {"name": "r²SCAN", "program": "dft", "known_error": "In our tests on 74 crystals, 83 quadrupole couplings of various elements lay typically 10% from the measured ones, and within 25% four times in five, though small ones can be far off."}, "notes": ["The gradients are for atoms at rest. Vzz is the tensor's principal value of largest size. A coupling is the size of eQVzz/h, for the isotope's tabulated quadrupole moment Q (Stone, IAEA, INDC(NDS)-0833, 2021). A site's number counts its element's sites in the structure's order."], "caution": "Some of these results are doubtful; see the notes after them.", "values": {"sites": {"Sc1": {"Vzz_1e21_V_per_m2": 1.0, "asymmetry": 0.29, "Vzz_axis": "at 46° to its shortest bond (to C)", "isotope": "45Sc", "quadrupole_coupling_size_MHz": 5.32, "highest_NQR_line_MHz": 1.13}, "Sc2": {"Vzz_1e21_V_per_m2": -6.5, "asymmetry": 0.86, "Vzz_axis": "towards a neighbouring C", "isotope": "45Sc", "quadrupole_coupling_size_MHz": 34.6, "highest_NQR_line_MHz": 6.82}, "C1": {"Vzz_1e21_V_per_m2": -0.27, "asymmetry": 0.34}, "C2": {"Vzz_1e21_V_per_m2": -0.29, "asymmetry": 0.52}, "O1": {"Vzz_1e21_V_per_m2": -1.03, "asymmetry": 0.83, "isotope": "17O", "quadrupole_coupling_size_MHz": 0.64, "highest_NQR_line_MHz": 0.174}, "O2": {"Vzz_1e21_V_per_m2": -0.55, "asymmetry": 0.58, "isotope": "17O", "quadrupole_coupling_size_MHz": 0.338, "highest_NQR_line_MHz": 0.096}}}, "structure": {"cell": {"a": 6.452, "b": 12.893, "c": 5.606, "beta": 125.05}, "sites": [["Sc", "8f", 0.24, 0.0627, 0.2402], ["Sc", "8f", 0.2448, 0.1877, 0.74], ["C", "4e", 0, 0.1889, 0.25], ["C", "4e", 0, 0.9361, 0.25], ["O", "4e", 0, 0.4391, 0.25], ["O", "4e", 0, 0.686, 0.25]], "relaxed_in": "r²SCAN", "starting_structure": "a calculated one from the Alexandria database"}, "ground_state": {"method": "r²SCAN", "program": "dft", "energy_above_hull_meV_per_atom": 11, "magnetic_order": "none"}, "notes_on_the_results": {"notes": ["At C1, C2, O1 and O2, a coarser mesh of k-points may change the gradient by up to a quarter, or by 0.04 × 10²¹ V/m² where it is small.", "Where the asymmetry is near 1, Vzz's sign and axis say little.", "The remaining notes are on the crystal's structure and ground state.", "The crystal lies 11 meV per atom above another structure of this formula, one from our own calculations in space group I4_1/amd.", "The ground state's bands, in r²SCAN, touch or overlap only slightly, and that functional can close a real gap."]}, "run_times": {"this_property": ["r²SCAN single point with electric field gradients, 2 runs (16 atoms): 15 s (480 k-points) and 18 s (1,024 k-points) on 16 vCPUs (AMD EPYC)."]}}